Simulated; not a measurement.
{"formula": "HfAs8O18", "space_group": "C2/c", "property": "point defect", "of": {"defect": "interstitial H"}, "method": {"name": "r²SCAN supercell at one k-point, searched from several starting structures in PBEsol, corrected for its size, and set against HSE06's band edges", "program": "VASP 6.6.1, with our DFT code for the band edges and the permittivity, and pydefect 0.10.1 for the correction"}, "notes": ["Charges from +1 to −1 were calculated, in a supercell of 108 atoms whose images lie 9.3 Å apart. There, at one mean-value k-point, away from Γ, VASP relaxed twelve defect structures with PBEsol, and then, with r²SCAN, the best at each charge that the defect held. A relaxation stops, often at its first step in the second functional, once it is predicted to gain under 4 meV more in the first or 8 meV in the second, and that gain is counted. One that runs out of steps may have up to 50 meV left. The size correction (after Kumagai and Oba) uses a static permittivity of 8.6 to 10.4 by axis.", "Only its likeliest places were calculated, so a lower one may have been missed. Only the nearest neighbours are listed, so longer bonds may be left out. HSE06 often makes so wide a gap too narrow, by a few tenths of an eV or, in the widest, by over 2 eV, so levels may lie further from one edge or both than is given, and one just inside the true gap may be missed. The edges' error also passes into the formation energies of charged states, and of those with a shallow or localised carrier.", "The remaining notes are on the crystal's structure and ground state.", "The gap in r²SCAN is typically 20 to 30% too narrow, by our tests."], "structure": {"cell": {"a": 17.928, "b": 4.88, "c": 17.132, "beta": 98.29}, "sites": [["Hf", "4e", 0, 0.2089, 0.25], ["As", "8f", 0.0029, 0.284, 0.6007], ["As", "8f", 0.125, 0.3014, 0.4823], ["As", "8f", 0.1425, 0.2919, 0.7741], ["As", "8f", 0.1953, 0.3327, 0.1364], ["O", "8f", 0.0355, 0.0245, 0.8559], ["O", "8f", 0.0458, 0.4593, 0.1542], ["O", "8f", 0.0672, 0.1385, 0.5476], ["O", "8f", 0.0687, 0.3878, 0.9718], ["O", "8f", 0.0898, 0.4639, 0.3072], ["O", "8f", 0.0984, 0.0259, 0.7276], ["O", "8f", 0.1955, 0.4354, 0.5558], ["O", "8f", 0.2021, 0.1931, 0.8572], ["O", "8f", 0.206, 0.4108, 0.7153]], "relaxed_in": "r²SCAN", "starting_structure": "a guess, made by putting other elements into another crystal's structure, and relaxing or resizing it with learned potentials"}, "values": {"host_band_gap_eV": 5.14, "stable_charges": [1, -1], "transition_levels": [{"charges": "+1/-1", "above_valence_band_eV": 2.9, "below_conduction_band_eV": 2.24}], "formation_energy_with_fermi_level_at_valence_band_top_eV": {"+1": -1.21, "0": 1.95, "-1": 4.6}, "formation_energy_with_fermi_level_in_mid_gap_eV": 1.36, "growth_for_these_energies": {"favours_the_defect": "most", "chemical_potentials_from_elements_at_0_K_eV": {"H": -1.14}, "in_equilibrium_with": ["solid As₂O₃ from the Materials Project", "solid HfAs₂O₇ (structure by analogy)", "solid HAs₃O₆ from the Materials Project"]}, "capture_of_a_carrier": {"charge_before": -1, "captures": "hole", "zero_phonon_line_eV": 2.66, "relaxation_energy_eV": 1.23, "mean_phonon_energy_meV": 58, "huang_rhys_factor": 21.1, "classical_barrier_to_nonradiative_capture_eV": 0.42, "emission_peak_if_radiative_eV": 1.43, "emission_width_at_300_K_eV": 0.7}}, "ground_state": {"method": "r²SCAN", "program": "our DFT code", "energy_above_hull_meV_per_atom": 0, "magnetic_order": "none"}, "notes_on_the_results": {"notes": ["Aligned by the mean electrostatic potential, HSE06's valence-band top lies 0.56 eV below r²SCAN's, and its conduction-band bottom 0.51 eV above r²SCAN's, whose gap is 4.08 eV with the supercell's settings. These values leave out spin–orbit coupling, which hardly changes the ground state's gap. Unless it is said below, a deep level stays put while those edges move, so its depth changes by that edge's shift.", "The level (+1/−1) takes more than one electron at once (negative U), and there the charge 0 lies 0.25 eV higher.", "At a charge of +1, it has 1 O at 0.97 Å. At a charge of −1, it has 1 O at 0.97 Å, and one O atom has moved 0.7 Å off its site.", "From H₂ gas at 1000 K and 1 bar, whatever else that would form, H⁺ costs −1.64 eV with the Fermi level at the valence-band top.", "At a charge of −1 the defect can capture a hole from the valence-band top, which frees 2.66 eV. The atoms then move, by 5.2 amu^½ Å in mass-weighted distance, and give 1.23 eV to phonons, so the emission peaks at 1.43 eV. Of that relaxation, 0.23 eV is the correction for the cell's size, mostly for the ions' polarisation beyond it. The motion and its forces are only those within the cell. By the forces that set off that motion, the phonons' mean energy is 58 meV, and so the Huang–Rhys factor is 21. That makes the band 0.63 eV wide at half its height in the cold, and 0.70 eV at 300 K. The two states' parabolas cross 0.42 eV up, which is the classical barrier to capture without light. Any error in HSE06's gap passes into these energies. This capture is at the level (0/−1), 2.66 eV above the valence-band top and 2.49 eV below the conduction-band bottom. That isn't among the levels above, since the state at a charge of 0 misses being stable by 0.25 eV where it comes nearest. In that state, with one unpaired electron and 72% of the atoms' spin on one As and two O, it has 1 O at 0.96 Å. Stiff modes rule the phonons' mean energy, so the Huang–Rhys factor is a lower bound. The hole is taken from its band's edge, though by this method it first traps itself in this crystal, by 0.70 eV, which would lower the zero-phonon line by as much. In our tests in GaN, this method's emission peaks were 0.15 to 0.9 eV too low.", "In r²SCAN the lowest state at a charge of −1 came from the proton's own structure, and lies 0.63 eV below the best from the other starting structures. From +1 to that state the H stays bonded to O, and one As–O bond lengthens from 1.78 to 2.64 Å.", "H is bonded at −1 as it is at +1, so it isn't a hydride there, and the two electrons are on the host.", "H₂ and O₂ are taken as no richer than at 1000 K and 1 bar, and all else is at 0 K. Steam and hydrogen's other gaseous compounds are counted only as solids at 0 K, so in a crystal that hydrogen reduces easily the true formation energy is higher. With the Fermi level less than 1.21 eV above the valence-band top, or less than 0.54 eV below the conduction-band bottom, its energy is below zero, so it would form until it had pushed the Fermi level back."], "on_the_method": {"known_error": "This sort of defect wasn't checked systematically, but donors' levels deeper than 0.1 eV were 0.4 eV from measured ones on average, and anion vacancies' 0.6 eV; formation energies were 0.5 eV off for Schottky and Frenkel pairs, nearly all in halides, and a like calculation of neutral oxygen vacancies was 0.8 eV off."}}, "run_times": {"this_property": ["Our DFT code, HSE06 single point with band energies (54 atoms, 15 k-points, bands at 5 k-points): 4.8 min on 32 vCPUs (AMD EPYC).", "Our DFT code, r²SCAN single point with band energies (54 atoms, 36 k-points, bands at 4 k-points): 12 s on 16 vCPUs (AMD EPYC).", "Our DFT code, r²SCAN DFPT Γ-point phonons, permittivity and Born charges with their ground state (54 atoms, 15 k-points, further k-points of its own for the field's response): 7.5 min on 16 vCPUs (Intel Xeon).", "pydefect, finite-size charge corrections, 14 runs: 2 to 4 s each on 4 vCPUs, summing to 37 s.", "Its runs, timed or not, include those on the perfect crystal, and any on an element, but not those behind its hull of competing phases."]}}